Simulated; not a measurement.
{"material": "amorphous Al₀.₇Nb₀.₃O₁.₈ on Ga₂AsSb", "family": "amorphous insulators on silicon, germanium and other cubic channels", "design": {"channel": "Ga2AsSb", "host": "Al", "guest": "Nb", "share": 0.3, "nitrogen": 0}, "what": "one periodic stack of amorphous Al₀.₇Nb₀.₃O₁.₈ and Ga₂AsSb(001), with two interfaces", "formula": "Al39Ga48Nb17As20O113Sb20", "method": "A stack is periodic, with two abrupt interfaces on Ga₂AsSb(001), and has no native oxide, interlayer, hydrogen or fixed charge. Both of the channel's faces end in Ga. The insulator has just enough extra anions to take the electrons of the faces' cut bonds. The channel is an unstrained, ordered cell of eight atoms, and not a random alloy. The insulator was melted and quenched between the faces by the learned potential PET-MAD, with every mass set to 25 u, under restraints that keep the channel whole, its back bonds free of anions, the anions apart and the film unpolarised. Then r²SCAN relaxed it for up to about eight steps at one k-point, with the channel's inner planes held, and lined up the two sides by the potentials at their atoms. The insulator's edges are medians over 6 cells of the glass alone, which PET-MAD quenched and r²SCAN relaxed. They are from PBE0 with 1/ε∞ of exact exchange, in one snapshot of PET-MAD's zero-point and 300 K vibrations. The channel's edges are HSE06's at r²SCAN's lattice, with the valence edge raised as spin–orbit coupling raises r²SCAN's. The code is our DFT code, but for the channel's lattice and spin–orbit shift and the glass's ε∞, which are VASP's.", "check_against_measurements": {"summary": "This method failed its check, against internal photoemission from one group on 12 channels and photoemission from seven groups on silicon. Between channels, a change in the insulator's conduction edge over the channel's valence edge was 0.68 eV off (root mean square), where 0.5 was allowed and predicting no change gives 0.70. A change of insulator was 0.69 eV off for electrons, against 0.64, and 0.87 for holes, against 0.92. Without silica, both were about twice as far off as predicting no change. Against internal photoemission, the conduction edges of insulators other than silica lay 0.5 eV too low on silicon, on average, and 0.5 eV too high on germanium. Barriers for holes were 0.7 eV too high on average, and Al₂O₃'s and HfO₂'s on silicon 0.9 to 2.3 eV too high. Nine of the alloy channels weren't compared, SiGe among them. The channel's gap, which the barrier for electrons subtracts, is unchecked, as are the density, the permittivity and the bonds.", "properties": {}}, "caveats": ["The potential feels no long-range field, and it sets where the ions near the interface end up, and so the interface's dipole. Melting eight pairs again in r²SCAN moved their mean barriers by up to 0.7 eV, and the standard errors leave that out.", "A stack has a gap if r²SCAN gives it over 0.3 eV at its one k-point. The others are averaged in, and the mean is unsound if they are the majority.", "By our own rule, a cell is partly crystallised if its cations' strongest Bragg peak is over half a perfect crystal's. Glassy ones have 0.15 to 0.4 of it, and some lie between.", "The hybrid's gaps of these glasses can miss those of real films by about 2 eV either way. Silica's is 9.9 eV against a measured 8.9 (Afanas'ev and Stesmans, 2000)."], "this_stack": {"electron_barrier_ev": 2.298, "hole_barrier_ev": 3.292, "r2scan_gap_at_one_k_point_ev": 1.115}, "mean_of_all_stacks": {"electron_barrier_ev": 1.776, "hole_barrier_ev": 3.812, "percent_with_a_gap": 100.0}, "partly_crystallised": false, "strongest_bragg_peak_of_the_cations": 0.241, "mean_atom_of_the_channel_faces": {"bonds_to_insulator_anions": 1.938, "bonds_to_insulator_cations": 0.25, "bonds_along_the_face": 0.0, "share_with_under_four_bonds": 0.125}, "largest_force_left_ev_angstrom": 0.024, "quench_ps": 14.1, "structure_from_learned_potential": {"lattice_angstrom": [[11.814, 0.0, 0.0], [0.0, 11.814, 0.0], [0.0, 0.0, 34.48]], "sites_fractional": [["Ga", 0.0101, 0.9733, 0.4283], ["Ga", 0.279, 0.2943, 0.4295], ["Ga", 0.9977, 0.474, 0.4338], ["Ga", 0.2644, 0.7799, 0.4247], ["Ga", 0.4678, 0.9921, 0.4294], ["Ga", 0.7694, 0.3021, 0.4289], ["Ga", 0.5115, 0.4734, 0.4273], ["Ga", 0.7734, 0.7979, 0.4195], ["As", 0.1293, 0.3805, 0.3861], ["Sb", 0.3626, 0.1317, 0.3841], ["As", 0.1275, 0.8726, 0.3802], ["Sb", 0.3807, 0.6216, 0.39], ["As", 0.6342, 0.3789, 0.38], ["Sb", 0.879, 0.13, 0.3929], ["As", 0.6155, 0.8893, 0.3862], ["Sb", 0.8834, 0.6262, 0.3885], ["Ga", 0.0114, 0.2484, 0.345], ["Ga", 0.2386, 0.0031, 0.3407], ["Ga", 0.008, 0.7451, 0.3419], ["Ga", 0.2417, 0.5047, 0.3435], ["Ga", 0.5097, 0.2482, 0.3425], ["Ga", 0.7434, 0.009, 0.3449], ["Ga", 0.5121, 0.7498, 0.3443], ["Ga", 0.7491, 0.5109, 0.342], ["As", 0.125, 0.125, 0.2998], ["Sb", 0.375, 0.375, 0.2998], ["As", 0.125, 0.625, 0.2998], ["Sb", 0.375, 0.875, 0.2998], ["As", 0.625, 0.125, 0.2998], ["Sb", 0.875, 0.375, 0.2998], ["As", 0.625, 0.625, 0.2998], ["Sb", 0.875, 0.875, 0.2998], ["Ga", 0.0087, 0.0, 0.257], ["Ga", 0.2413, 0.25, 0.257], ["Ga", 0.0087, 0.5, 0.257], ["Ga", 0.2413, 0.75, 0.257], ["Ga", 0.5087, 0.0, 0.257], ["Ga", 0.7413, 0.25, 0.257], ["Ga", 0.5087, 0.5, 0.257], ["Ga", 0.7413, 0.75, 0.257], ["As", 0.125, 0.375, 0.2141], ["Sb", 0.375, 0.125, 0.2141], ["As", 0.125, 0.875, 0.2141], ["Sb", 0.375, 0.625, 0.2141], ["As", 0.625, 0.375, 0.2141], ["Sb", 0.875, 0.125, 0.2141], ["As", 0.625, 0.875, 0.2141], ["Sb", 0.875, 0.625, 0.2141], ["Ga", 0.0087, 0.25, 0.1713], ["Ga", 0.2413, 0.0, 0.1713], ["Ga", 0.0087, 0.75, 0.1713], ["Ga", 0.2413, 0.5, 0.1713], ["Ga", 0.5087, 0.25, 0.1713], ["Ga", 0.7413, 0.0, 0.1713], ["Ga", 0.5087, 0.75, 0.1713], ["Ga", 0.7413, 0.5, 0.1713], ["As", 0.125, 0.125, 0.1285], ["Sb", 0.375, 0.375, 0.1285], ["As", 0.125, 0.625, 0.1285], ["Sb", 0.375, 0.875, 0.1285], ["As", 0.625, 0.125, 0.1285], ["Sb", 0.875, 0.375, 0.1285], ["As", 0.625, 0.625, 0.1285], ["Sb", 0.875, 0.875, 0.1285], ["Ga", 0.0065, 0.0026, 0.0821], ["Ga", 0.2344, 0.254, 0.0874], ["Ga", 0.9988, 0.5122, 0.0892], ["Ga", 0.2418, 0.75, 0.0856], ["Ga", 0.5013, 0.0096, 0.0858], ["Ga", 0.7529, 0.2351, 0.0853], ["Ga", 0.5081, 0.5035, 0.0875], ["Ga", 0.7383, 0.7559, 0.0846], ["As", 0.1048, 0.3773, 0.0511], ["Sb", 0.3653, 0.1353, 0.0421], ["As", 0.1385, 0.8797, 0.0409], ["Sb", 0.3694, 0.6178, 0.043], ["As", 0.6365, 0.3816, 0.051], ["Sb", 0.8596, 0.1024, 0.0342], ["As", 0.6117, 0.8839, 0.0415], ["Sb", 0.8795, 0.6381, 0.0434], ["Ga", 0.969, 0.278, 0.009], ["Ga", 0.2632, 0.9931, 0.9943], ["Ga", 0.0392, 0.7361, 0.0024], ["Ga", 0.2075, 0.5027, 0.0094], ["Ga", 0.5372, 0.2431, 0.0149], ["Ga", 0.6557, 0.0182, 0.9854], ["Ga", 0.4698, 0.777, 0.0051], ["Ga", 0.7592, 0.4882, 0.0075], ["O", 0.4161, 0.1256, 0.6735], ["O", 0.6507, 0.4373, 0.6015], ["O", 0.5121, 0.7827, 0.6446], ["Al", 0.5693, 0.3295, 0.9005], ["O", 0.6689, 0.1967, 0.7995], ["O", 0.6983, 0.1071, 0.5681], ["Al", 0.6102, 0.6967, 0.6691], ["Nb", 0.807, 0.1462, 0.6026], ["O", 0.6257, 0.6087, 0.8894], ["O", 0.2683, 0.7083, 0.5939], ["O", 0.1218, 0.6087, 0.9841], ["O", 0.5116, 0.0157, 0.7611], ["O", 0.4147, 0.3608, 0.5916], ["O", 0.1851, 0.7727, 0.4721], ["O", 0.8285, 0.9925, 0.7951], ["O", 0.5851, 0.7347, 0.719], ["O", 0.3263, 0.4361, 0.7773], ["Al", 0.3445, 0.2868, 0.7795], ["O", 0.0339, 0.1283, 0.897], ["Al", 0.63, 0.7508, 0.5726], ["O", 0.1519, 0.5843, 0.5355], ["O", 0.8955, 0.19, 0.825], ["O", 0.927, 0.0392, 0.5923], ["O", 0.5296, 0.0939, 0.4617], ["Al", 0.277, 0.2898, 0.6025], ["Al", 0.104, 0.656, 0.4913], ["Al", 0.2405, 0.9229, 0.4861], ["Al", 0.3877, 0.1111, 0.5362], ["Al", 0.2348, 0.8566, 0.5809], ["Nb", 0.971, 0.8907, 0.5768], ["Al", 0.4429, 0.3783, 0.5411], ["Al", 0.1485, 0.1132, 0.5768], ["Nb", 0.9284, 0.8954, 0.7722], ["Al", 0.5596, 0.1599, 0.6556], ["O", 0.6993, 0.9275, 0.7158], ["O", 0.0364, 0.681, 0.8747], ["Al", 0.5205, 0.2346, 0.4727], ["O", 0.8626, 0.56, 0.6603], ["O", 0.6703, 0.6559, 0.5349], ["O", 0.7398, 0.7549, 0.4704], ["Al", 0.7989, 0.141, 0.7889], ["Al", 0.8275, 0.6676, 0.6238], ["O", 0.3923, 0.904, 0.9803], ["O", 0.6175, 0.5435, 0.671], ["O", 0.2949, 0.8691, 0.5321], ["Al", 0.7055, 0.5401, 0.5667], ["O", 0.7477, 0.5796, 0.7342], ["O", 0.2687, 0.3999, 0.9748], ["Nb", 0.0508, 0.6251, 0.9239], ["O", 0.0213, 0.8067, 0.8021], ["O", 0.4594, 0.933, 0.6986], ["O", 0.4209, 0.3199, 0.9031], ["O", 0.2033, 0.6426, 0.8198], ["O", 0.0838, 0.1492, 0.5344], ["Al", 0.9983, 0.5097, 0.6461], ["O", 0.0137, 0.4002, 0.5246], ["Al", 0.6376, 0.0487, 0.8887], ["O", 0.9943, 0.3986, 0.6113], ["Al", 0.4059, 0.7275, 0.6114], ["O", 0.6102, 0.5446, 0.4647], ["Al", 0.4787, 0.8803, 0.9373], ["O", 0.3874, 0.8884, 0.8995], ["O", 0.5767, 0.9854, 0.85], ["O", 0.6599, 0.6004, 0.8078], ["O", 0.682, 0.6557, 0.6071], ["O", 0.2039, 0.3688, 0.5651], ["O", 0.2761, 0.032, 0.7371], ["O", 0.4241, 0.2539, 0.8224], ["O", 0.4183, 0.5318, 0.9337], ["O", 0.0925, 0.7843, 0.5646], ["Al", 0.5245, 0.9437, 0.8062], ["O", 0.3387, 0.444, 0.5111], ["O", 0.3442, 0.9036, 0.4475], ["Nb", 0.0655, 0.2764, 0.6599], ["Al", 0.5992, 0.0009, 0.5774], ["Nb", 0.6864, 0.6908, 0.7653], ["Al", 0.5868, 0.5403, 0.8455], ["O", 0.5959, 0.3918, 0.8531], ["O", 0.8041, 0.0364, 0.6553], ["O", 0.9476, 0.5099, 0.9278], ["O", 0.0665, 0.6147, 0.6228], ["O", 0.6676, 0.5886, 0.9817], ["Al", 0.42, 0.0662, 0.7234], ["O", 0.9637, 0.6828, 0.4907], ["O", 0.4823, 0.9946, 0.5445], ["O", 0.8422, 0.1648, 0.7402], ["O", 0.1725, 0.8696, 0.8578], ["O", 0.1293, 0.2112, 0.6142], ["Al", 0.1389, 0.6499, 0.5822], ["O", 0.8526, 0.2975, 0.9023], ["O", 0.8717, 0.3985, 0.45], ["Nb", 0.1846, 0.4252, 0.5164], ["O", 0.3852, 0.2345, 0.7343], ["Nb", 0.5245, 0.4511, 0.6304], ["O", 0.118, 0.5212, 0.4663], ["Al", 0.4444, 0.8479, 0.5293], ["O", 0.2105, 0.2203, 0.7867], ["O", 0.4322, 0.3387, 0.4458], ["O", 0.5089, 0.781, 0.4905], ["O", 0.8939, 0.8808, 0.4459], ["O", 0.4429, 0.5748, 0.8376], ["O", 0.6159, 0.4177, 0.9368], ["O", 0.8568, 0.5634, 0.5832], ["Al", 0.5603, 0.8856, 0.7334], ["O", 0.62, 0.1657, 0.9811], ["O", 0.5879, 0.8267, 0.782], ["O", 0.5657, 0.4506, 0.5336], ["O", 0.2651, 0.3151, 0.6544], ["O", 0.029, 0.2789, 0.9578], ["O", 0.7533, 0.7545, 0.6654], ["O", 0.3002, 0.1552, 0.5758], ["O", 0.6308, 0.1503, 0.7013], ["O", 0.8959, 0.879, 0.5306], ["O", 0.5988, 0.1944, 0.8815], ["Nb", 0.7753, 0.2077, 0.694], ["Al", 0.3256, 0.2548, 0.8673], ["Al", 0.1272, 0.1828, 0.9327], ["O", 0.1157, 0.0102, 0.4671], ["O", 0.2894, 0.0688, 0.5005], ["Nb", 0.9131, 0.4131, 0.5632], ["O", 0.4583, 0.2379, 0.5204], ["O", 0.9355, 0.8946, 0.7145], ["O", 0.4392, 0.5798, 0.6241], ["O", 0.8194, 0.772, 0.7703], ["Al", 0.6182, 0.6849, 0.488], ["O", 0.8591, 0.2657, 0.5727], ["O", 0.5215, 0.7445, 0.9541], ["Nb", 0.3056, 0.5229, 0.8214], ["O", 0.5473, 0.0312, 0.6252], ["O", 0.3788, 0.9143, 0.8157], ["O", 0.0553, 0.419, 0.6818], ["O", 0.0493, 0.0195, 0.7707], ["Al", 0.7533, 0.5057, 0.691], ["O", 0.5973, 0.9753, 0.9349], ["O", 0.8546, 0.379, 0.9862], ["O", 0.7775, 0.4488, 0.5303], ["O", 0.1937, 0.2794, 0.4761], ["O", 0.3465, 0.8862, 0.6161], ["O", 0.2743, 0.4048, 0.8558], ["Nb", 0.5733, 0.5746, 0.938], ["O", 0.2943, 0.1085, 0.8655], ["Al", 0.4551, 0.9274, 0.6478], ["O", 0.6557, 0.3059, 0.4708], ["Al", 0.8759, 0.7954, 0.4893], ["Al", 0.9174, 0.3703, 0.9395], ["O", 0.5012, 0.3185, 0.6629], ["O", 0.7864, 0.0564, 0.892], ["O", 0.9156, 0.2217, 0.6565], ["O", 0.6936, 0.2142, 0.6359], ["Al", 0.5756, 0.2501, 0.8314], ["O", 0.1883, 0.0782, 0.9606], ["O", 0.0006, 0.754, 0.9511], ["Nb", 0.3044, 0.9519, 0.8598], ["Nb", 0.8093, 0.9002, 0.6815], ["Al", 0.666, 0.4347, 0.4974], ["O", 0.1074, 0.1893, 0.7044], ["O", 0.218, 0.2794, 0.9089], ["Nb", 0.2945, 0.426, 0.9233], ["Al", 0.1576, 0.1392, 0.4928], ["O", 0.134, 0.9696, 0.5876], ["O", 0.482, 0.7578, 0.568], ["O", 0.7633, 0.3614, 0.699], ["Nb", 0.8934, 0.163, 0.8774], ["O", 0.9015, 0.8015, 0.6148], ["Nb", 0.1552, 0.1164, 0.7508], ["Al", 0.11, 0.7491, 0.8371], ["O", 0.1923, 0.5444, 0.9134], ["O", 0.6804, 0.883, 0.5753], ["Al", 0.3728, 0.2655, 0.6841]]}, "structure_after_r2scan": {"lattice_angstrom": [[11.814, 0.0, 0.0], [0.0, 11.814, 0.0], [0.0, 0.0, 34.48]], "sites_fractional": [["Ga", 0.0109, 0.9636, 0.4272], ["Ga", 0.28, 0.285, 0.4285], ["Ga", 0.9974, 0.4677, 0.4326], ["Ga", 0.2638, 0.7706, 0.4232], ["Ga", 0.4699, 0.9801, 0.4283], ["Ga", 0.7708, 0.2935, 0.427], ["Ga", 0.5124, 0.4625, 0.4258], ["Ga", 0.7752, 0.7922, 0.4186], ["As", 0.1313, 0.3755, 0.3855], ["Sb", 0.3641, 0.1231, 0.3839], ["As", 0.1281, 0.8658, 0.3791], ["Sb", 0.3821, 0.6141, 0.3899], ["As", 0.6357, 0.3724, 0.3783], ["Sb", 0.882, 0.1235, 0.3929], ["As", 0.6178, 0.8832, 0.3853], ["Sb", 0.8844, 0.6214, 0.3882], ["Ga", 0.011, 0.2459, 0.3447], ["Ga", 0.2365, 0.0007, 0.3403], ["Ga", 0.0055, 0.7416, 0.341], ["Ga", 0.241, 0.5027, 0.3431], ["Ga", 0.507, 0.2445, 0.342], ["Ga", 0.7435, 0.0078, 0.3446], ["Ga", 0.5103, 0.746, 0.3439], ["Ga", 0.7482, 0.5094, 0.3415], ["As", 0.125, 0.125, 0.2998], ["Sb", 0.375, 0.375, 0.2998], ["As", 0.125, 0.625, 0.2998], ["Sb", 0.375, 0.875, 0.2998], ["As", 0.625, 0.125, 0.2998], ["Sb", 0.875, 0.375, 0.2998], ["As", 0.625, 0.625, 0.2998], ["Sb", 0.875, 0.875, 0.2998], ["Ga", 0.0087, 0.0, 0.257], ["Ga", 0.2413, 0.25, 0.257], ["Ga", 0.0087, 0.5, 0.257], ["Ga", 0.2413, 0.75, 0.257], ["Ga", 0.5087, 0.0, 0.257], ["Ga", 0.7413, 0.25, 0.257], ["Ga", 0.5087, 0.5, 0.257], ["Ga", 0.7413, 0.75, 0.257], ["As", 0.125, 0.375, 0.2141], ["Sb", 0.375, 0.125, 0.2141], ["As", 0.125, 0.875, 0.2141], ["Sb", 0.375, 0.625, 0.2141], ["As", 0.625, 0.375, 0.2141], ["Sb", 0.875, 0.125, 0.2141], ["As", 0.625, 0.875, 0.2141], ["Sb", 0.875, 0.625, 0.2141], ["Ga", 0.0087, 0.25, 0.1713], ["Ga", 0.2413, 0.0, 0.1713], ["Ga", 0.0087, 0.75, 0.1713], ["Ga", 0.2413, 0.5, 0.1713], ["Ga", 0.5087, 0.25, 0.1713], ["Ga", 0.7413, 0.0, 0.1713], ["Ga", 0.5087, 0.75, 0.1713], ["Ga", 0.7413, 0.5, 0.1713], ["As", 0.125, 0.125, 0.1285], ["Sb", 0.375, 0.375, 0.1285], ["As", 0.125, 0.625, 0.1285], ["Sb", 0.375, 0.875, 0.1285], ["As", 0.625, 0.125, 0.1285], ["Sb", 0.875, 0.375, 0.1285], ["As", 0.625, 0.625, 0.1285], ["Sb", 0.875, 0.875, 0.1285], ["Ga", 0.0072, 0.9998, 0.0818], ["Ga", 0.2363, 0.2514, 0.0871], ["Ga", 0.9993, 0.5113, 0.089], ["Ga", 0.2426, 0.7476, 0.0856], ["Ga", 0.5023, 0.009, 0.085], ["Ga", 0.7528, 0.233, 0.0853], ["Ga", 0.5099, 0.5012, 0.0874], ["Ga", 0.7408, 0.753, 0.0843], ["As", 0.1042, 0.3734, 0.0509], ["Sb", 0.3654, 0.1325, 0.0406], ["As", 0.1376, 0.8737, 0.0402], ["Sb", 0.3681, 0.6116, 0.0427], ["As", 0.6359, 0.3767, 0.0501], ["Sb", 0.8575, 0.0978, 0.0339], ["As", 0.6116, 0.88, 0.0403], ["Sb", 0.8793, 0.6336, 0.0419], ["Ga", 0.9698, 0.2714, 0.0091], ["Ga", 0.2641, 0.9848, 0.9945], ["Ga", 0.0405, 0.7289, 0.0009], ["Ga", 0.2088, 0.4949, 0.0084], ["Ga", 0.5358, 0.2417, 0.0122], ["Ga", 0.6492, 0.0105, 0.9839], ["Ga", 0.4692, 0.7688, 0.005], ["Ga", 0.7616, 0.4799, 0.0069], ["O", 0.4149, 0.1078, 0.6723], ["O", 0.6497, 0.4166, 0.5994], ["O", 0.5082, 0.762, 0.6433], ["Al", 0.5639, 0.3146, 0.8999], ["O", 0.6649, 0.18, 0.7993], ["O", 0.6984, 0.088, 0.567], ["Al", 0.6029, 0.6759, 0.6692], ["Nb", 0.8061, 0.1303, 0.6015], ["O", 0.6163, 0.5915, 0.888], ["O", 0.2673, 0.6915, 0.5922], ["O", 0.1235, 0.601, 0.9828], ["O", 0.5082, 0.9978, 0.759], ["O", 0.416, 0.3437, 0.5894], ["O", 0.1843, 0.762, 0.4706], ["O", 0.8222, 0.9742, 0.7928], ["O", 0.5762, 0.7138, 0.7184], ["O", 0.3156, 0.4151, 0.7753], ["Al", 0.3369, 0.2665, 0.7785], ["O", 0.0286, 0.1133, 0.8973], ["Al", 0.6282, 0.7325, 0.5706], ["O", 0.1515, 0.571, 0.534], ["O", 0.8911, 0.1707, 0.8252], ["O", 0.9271, 0.0234, 0.5916], ["O", 0.5317, 0.0825, 0.4603], ["Al", 0.2771, 0.2746, 0.6007], ["Al", 0.1049, 0.6442, 0.4901], ["Al", 0.2411, 0.9113, 0.4846], ["Al", 0.3901, 0.0979, 0.5346], ["Al", 0.2335, 0.8403, 0.5796], ["Nb", 0.9691, 0.8738, 0.5774], ["Al", 0.4445, 0.3651, 0.5392], ["Al", 0.1491, 0.0959, 0.5755], ["Nb", 0.9219, 0.8759, 0.7703], ["Al", 0.5588, 0.1411, 0.6547], ["O", 0.6932, 0.9037, 0.7119], ["O", 0.0345, 0.668, 0.8739], ["Al", 0.5221, 0.223, 0.4708], ["O", 0.8594, 0.5406, 0.6587], ["O", 0.6715, 0.6414, 0.5325], ["O", 0.7403, 0.7457, 0.4689], ["Al", 0.7949, 0.1233, 0.7889], ["Al", 0.8208, 0.6488, 0.6228], ["O", 0.3895, 0.8922, 0.9794], ["O", 0.6143, 0.5235, 0.6694], ["O", 0.2937, 0.856, 0.5308], ["Al", 0.7016, 0.5218, 0.5643], ["O", 0.7417, 0.5611, 0.7325], ["O", 0.2641, 0.3865, 0.9743], ["Nb", 0.0503, 0.6138, 0.9231], ["O", 0.0163, 0.7905, 0.8004], ["O", 0.4546, 0.9126, 0.697], ["O", 0.4154, 0.3056, 0.9018], ["O", 0.195, 0.623, 0.8173], ["O", 0.0857, 0.1324, 0.5331], ["Al", 0.996, 0.4921, 0.6445], ["O", 0.0139, 0.3845, 0.5234], ["Al", 0.6325, 0.0341, 0.8879], ["O", 0.9931, 0.3802, 0.61], ["Al", 0.405, 0.7078, 0.6092], ["O", 0.611, 0.5347, 0.4627], ["Al", 0.4742, 0.8656, 0.9365], ["O", 0.3854, 0.8703, 0.8979], ["O", 0.5753, 0.9707, 0.8483], ["O", 0.6503, 0.5811, 0.8062], ["O", 0.678, 0.6343, 0.604], ["O", 0.2036, 0.3551, 0.5639], ["O", 0.2711, 0.0103, 0.7341], ["O", 0.4184, 0.2364, 0.8212], ["O", 0.4148, 0.5159, 0.9337], ["O", 0.0901, 0.768, 0.5643], ["Al", 0.5229, 0.9285, 0.8047], ["O", 0.3388, 0.431, 0.5101], ["O", 0.3444, 0.8926, 0.4459], ["Nb", 0.0632, 0.2597, 0.6578], ["Al", 0.5989, 0.983, 0.5767], ["Nb", 0.68, 0.6714, 0.7642], ["Al", 0.5774, 0.5227, 0.8444], ["O", 0.5898, 0.3748, 0.852], ["O", 0.8032, 0.0185, 0.6541], ["O", 0.9475, 0.4978, 0.9272], ["O", 0.0673, 0.5959, 0.6216], ["O", 0.6724, 0.5763, 0.9787], ["Al", 0.4148, 0.0463, 0.7216], ["O", 0.9644, 0.6709, 0.4888], ["O", 0.4829, 0.9801, 0.5434], ["O", 0.8387, 0.1495, 0.7402], ["O", 0.1721, 0.8523, 0.8546], ["O", 0.1289, 0.1943, 0.6126], ["Al", 0.1378, 0.6332, 0.581], ["O", 0.8503, 0.2855, 0.9019], ["O", 0.8706, 0.392, 0.4478], ["Nb", 0.1844, 0.4114, 0.515], ["O", 0.3789, 0.2145, 0.733], ["Nb", 0.5239, 0.4311, 0.6283], ["O", 0.1196, 0.5097, 0.4653], ["Al", 0.4431, 0.8345, 0.5279], ["O", 0.2042, 0.1971, 0.7849], ["O", 0.434, 0.328, 0.4442], ["O", 0.5103, 0.7713, 0.4891], ["O", 0.8956, 0.8717, 0.4456], ["O", 0.4338, 0.5542, 0.8353], ["O", 0.6098, 0.4024, 0.9364], ["O", 0.8549, 0.5458, 0.5822], ["Al", 0.5558, 0.8665, 0.7319], ["O", 0.616, 0.1581, 0.9791], ["O", 0.585, 0.8104, 0.7806], ["O", 0.5672, 0.4393, 0.5319], ["O", 0.266, 0.2992, 0.6523], ["O", 0.0273, 0.2667, 0.9577], ["O", 0.7451, 0.7307, 0.6636], ["O", 0.3011, 0.1396, 0.5742], ["O", 0.6306, 0.131, 0.7], ["O", 0.8953, 0.8615, 0.5312], ["O", 0.592, 0.1789, 0.8807], ["Nb", 0.7752, 0.1879, 0.6931], ["Al", 0.319, 0.2386, 0.8671], ["Al", 0.1226, 0.1685, 0.9328], ["O", 0.1181, 0.9989, 0.4655], ["O", 0.2921, 0.0567, 0.4989], ["Nb", 0.9117, 0.3972, 0.5617], ["O", 0.46, 0.225, 0.5187], ["O", 0.9272, 0.8688, 0.7124], ["O", 0.4395, 0.56, 0.621], ["O", 0.8127, 0.7522, 0.7697], ["Al", 0.6191, 0.6746, 0.4861], ["O", 0.8554, 0.2506, 0.5714], ["O", 0.5184, 0.7307, 0.954], ["Nb", 0.2958, 0.5024, 0.8194], ["O", 0.5463, 0.0116, 0.6245], ["O", 0.3773, 0.901, 0.8139], ["O", 0.055, 0.4019, 0.6799], ["O", 0.041, 0.9998, 0.7657], ["Al", 0.7503, 0.4864, 0.6896], ["O", 0.5905, 0.9637, 0.9339], ["O", 0.855, 0.369, 0.9858], ["O", 0.7783, 0.4342, 0.528], ["O", 0.1935, 0.2679, 0.475], ["O", 0.3454, 0.8696, 0.6142], ["O", 0.2656, 0.3851, 0.854], ["Nb", 0.57, 0.5608, 0.9375], ["O", 0.2911, 0.0917, 0.8647], ["Al", 0.4525, 0.9075, 0.6463], ["O", 0.6558, 0.2961, 0.4684], ["Al", 0.8765, 0.7836, 0.4883], ["Al", 0.9166, 0.3584, 0.9391], ["O", 0.5002, 0.3004, 0.6619], ["O", 0.7809, 0.0434, 0.8923], ["O", 0.9131, 0.2041, 0.6548], ["O", 0.691, 0.1956, 0.6346], ["Al", 0.5696, 0.2332, 0.8306], ["O", 0.186, 0.0636, 0.9597], ["O", 0.0021, 0.7451, 0.9495], ["Nb", 0.3029, 0.9353, 0.8583], ["Nb", 0.8056, 0.8778, 0.6782], ["Al", 0.6672, 0.4244, 0.4949], ["O", 0.1065, 0.1718, 0.7018], ["O", 0.2144, 0.2634, 0.9088], ["Nb", 0.2908, 0.4115, 0.9231], ["Al", 0.1598, 0.1266, 0.4914], ["O", 0.1322, 0.9527, 0.5871], ["O", 0.4804, 0.7408, 0.5658], ["O", 0.7613, 0.342, 0.6969], ["Nb", 0.8886, 0.1493, 0.8779], ["O", 0.8966, 0.7853, 0.6158], ["Nb", 0.1511, 0.0956, 0.7481], ["Al", 0.1059, 0.732, 0.8352], ["O", 0.191, 0.5311, 0.912], ["O", 0.6786, 0.8641, 0.5754], ["Al", 0.371, 0.2476, 0.6828]]}, "definitions": "The barrier for holes is the channel's valence edge less the insulator's, and that for electrons is the insulator's conduction edge less the channel's. By our own rule, the glass's valence edge passes over one filled level for every 20 anions, which in oxides usually puts it 0.2 to 0.7 eV under the highest, and with nitrogen can put it further. Its conduction edge passes over up to as many empty levels that are spread over fewer than ten atoms.", "run_times": ["r²SCAN and HSE06 on the channel's crystal in our DFT code (8 atoms): 91 s on 16 vCPUs (AMD EPYC).", "melt, quench and vibrations of the glass with PET-MAD, 6 runs (112 atoms): 2,189 to 4,916 s each on 4 vCPUs (AMD EPYC).", "r²SCAN relaxation of the glass in our DFT code, 6 runs (112 atoms): 214 to 673 s each on 16 vCPUs (AMD EPYC, Intel Xeon).", "levels of the glass in our DFT code, once with HSE06 and twice with dielectric-dependent PBE0, 6 runs (112 atoms): 176 to 560 s each on 16 vCPUs (AMD EPYC, Intel Xeon).", "melt and quench of the insulator on the channel with PET-MAD, 10 runs (257 atoms): 615 to 1,809 s each on 16 vCPUs (AMD EPYC, Intel Xeon).", "r²SCAN relaxation of the stack in our DFT code, 10 runs (257 atoms): 225 to 417 s each on 16 vCPUs (AMD EPYC, Intel Xeon)."]}